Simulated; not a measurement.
{"formula": "Cs2ZnGe3Se8", "space_group": "P2_12_12_1", "property": "the band gap in LAK, TASK, mTASK or HLE17, semilocal stand-ins for a hybrid", "method": {"name": "a meta-GGA made for gaps, starting from the crystal as relaxed in r²SCAN+rVV10", "program": "VASP 6.6.1", "settings": {"functional": "LAK"}, "run_in": "LAK", "in_general": "Each meta-GGA is self-consistent on the ground state's structure and magnetic order, without spin–orbit coupling. Against measured gaps, our mean signed errors for s–p semiconductors and for insulators over 4.5 eV were: TASK +0.1 and −0.5 eV, mTASK +0.4 and +0.5, LAK −0.2 and −2.4, HLE17 −0.3 and −1.7, and r²SCAN −0.6 and −2.5. All were low for oxides with empty d shells, and TASK averaged −0.7 in oxides and fluorides. VASP gives the levels, and our own scripts find the band edges. Any check in GPAW calls Libxc through a wrapper of our own for LAK and HLE17, and makes some of its PAW files afresh."}, "structure": {"cell": {"a": 7.578, "b": 12.493, "c": 17.674}, "sites": [["Cs", "4a", 0.2462, 0.1837, 0.3488], ["Cs", "4a", 0.2475, 0.1213, 0.9472], ["Zn", "4a", 0.0094, 0.9985, 0.6522], ["Ge", "4a", 0.009, 0.5196, 0.3474], ["Ge", "4a", 0.2368, 0.5519, 0.6782], ["Ge", "4a", 0.2373, 0.5622, 0.017], ["Se", "4a", 0.0037, 0.8947, 0.0478], ["Se", "4a", 0.0062, 0.902, 0.2612], ["Se", "4a", 0.0157, 0.115, 0.7647], ["Se", "4a", 0.0201, 0.1176, 0.5406], ["Se", "4a", 0.2374, 0.3662, 0.6422], ["Se", "4a", 0.2406, 0.1282, 0.1505], ["Se", "4a", 0.2402, 0.374, 0.8444], ["Se", "4a", 0.2401, 0.3766, 0.0521]], "relaxed_in": "r²SCAN+rVV10", "starting_structure": "a measured one from the Crystallography Open Database"}, "values": {"band_gap_in_LAK_in_eV": 1.98, "excess_of_the_least_direct_gap_over_the_band_gap_in_LAK_in_eV": 0}, "notes_on_the_results": {"notes": ["Band gap in LAK, by VASP, on the structure that r²SCAN+rVV10 gave: 1.98 eV, direct, at a point near k = (0, 0.16, 0). Here k is in the reciprocal axes of the conventional cell.", "Band gap in r²SCAN+rVV10 itself, by our DFT code in the ground state: 1.71 eV, direct, at a point near k = (0, 0.17, 0)."]}, "run_times": {"this_calculation": ["VASP, LAK ground state and band-edge search (56 atoms, 8 k-points): 4.2 h on 60 vCPUs (Intel Xeon)."]}}